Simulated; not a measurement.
{"title": "On β-ZrF₄(100), one Zr atom takes 1 dmae in exchange for the surface's halide", "sort": "ligand exchange", "process": "A model of a step in thermal atomic layer etching. Materials and reagents are varied systematically, so this pair needn't be a known or workable etch.", "surface": "β-ZrF₄(100). The reacting atom is one of the top Zr atoms, chosen for its low coordination. It starts with 6 F as neighbours, of which 1 F is terminal.", "notation": "Each energy is that of its equation's right side less the left, so it's negative where energy is released. What isn't in square brackets is a gas. dmae is 2-dimethylaminoethoxide.", "series": [{"series": "On fluorides and fluorinated surfaces, a metal atom takes 1 dmae in exchange for the surface's halide", "what_changes": "the surface", "here": "β-ZrF₄(100)"}, {"series": "On β-ZrF₄(100), one Zr atom takes 1 of an anionic ligand in exchange for the surface's halide", "what_changes": "the ligand", "here": "dmae"}, {"series": "On β-ZrF₄(100), one Zr atom takes one dmae after another", "what_changes": "their number", "here": 1}], "method": {"slab": "The slab was cut from the crystal, at r²SCAN+rVV10's lattice, as a stoichiometric and nonpolar one whose ending the learned potential PET-MAD chose. Both its sides were relaxed in r²SCAN+rVV10 before its lowest atoms were held. For this record DFT relaxed all but the 54 held atoms of the slab's 160 (Zr₃₂F₁₂₈), in a periodic cell of 12.59 by 12.59 Å at 75° (1.54 nm²) that is 32.5 Å high.", "dft": "Plane-wave PAW DFT in our DFT code, with a cutoff of 570 eV (around which the plane waves fade out), the Γ point alone, Gaussian smearing of 0.02 eV and a dipole correction. Each gas is one molecule in a box, at the same cutoff. Structures were converged on r²SCAN+rVV10's own forces, to 0.03 eV/Å unless a doubt says otherwise, by our optimiser, in which a learned potential only chooses the next point. Each energy is then a single point with a search for lower electronic states, magnetic ones included. The values in HSE06-D3(BJ), rev-vdW-DF2, RPBE and ωB97M-V are such single points on r²SCAN+rVV10's structures, and not those methods' own minima or saddles. RPBE has no dispersion term, so can put a state that dispersion binds, as it does a large adsorbed molecule, far too high.", "search": "Each changed surface was searched with the potential PET-MAD-S 1.6, learned from r²SCAN without spin, with D3(BJ) added, in 144 to 480 relaxations from random starts, short hot dynamics, ligands placed anew and hops of anions. Only forms in which every ligand is whole and bonded to the reacting atom, and no other metal atom has moved by over 1.6 Å, were counted. Those counts include a deeper search, from new starts and with more moves of anions, for the surface without its Zr atom and 4 F. The vacancy was also searched without the limit on moves, which gained 0.1 eV at most. Molecules' shapes and spins were searched with the learned potential OrbMol-v2. DFT relaxed the lowest one or few of each, and its own lowest is given. A lower form may exist.", "crystal": "The bulk crystal is ZrF₄ in the space group C2/c, relaxed in r²SCAN+rVV10, with a 3×3×4 mesh of k-points."}, "known_errors": ["This sort missed our check against the temperatures at which chlorosilanes and TiCl₄ begin to etch fluoride powders, which tests only an order. Over 17 cases, the energy of an atom's whole removal from one flat face in r²SCAN+rVV10 put 28 of 38 like pairs (74%) in the measured order, where the mark was 75% and chance gives 50%. Those cases rest on seven slabs, and no other ligand or sort of surface was tested.", "A search with twice the effort and another seed led DFT to a form of one of the changed surfaces over 0.1 eV lower in 11 of 46 repeated cases (by up to 1.33 eV). Those repeats were made without any deeper search. On halides, slabs with 1.5 to 2.1 times the atoms changed 12 cases' energies by 0.076 eV on average (2.1% of their mean size), and by at most 0.22. VASP, on the same structures and where it found the same total moments, changed 26 cases' energies by 0.035 eV on average (1.3% of their mean size), and by at most 0.18. A finer k-mesh changed 24 cases' energies by 0.007 eV on average (0.2% of their mean size), and by at most 0.08.", "With two or more ligands on the atom, one search alone can miss a far lower form. ", "Molecules and crystals passed our check of the changes between like cases, against measured or tabulated enthalpies, which include the vibrations that these energies lack. r²SCAN+rVV10's mean errors, with their shares of the enthalpies' mean size, were 0.17 eV (5%) for 19 sublimations of halides, 0.10 eV (9%) for 13 gaseous dimers and adducts, 0.31 eV (33%) for 9 gas reactions that each exchange two to four F for Cl (half of it from InF₃ alone) and 0.33 eV (35%) for 4 reactions that form gaseous acetylacetonates. In the first two groups its values mostly lie above the enthalpies. On r²SCAN+rVV10's structures the four shares were 4, 8, 50 and 52% in HSE06-D3(BJ); 11, 10, 39 and 46% in rev-vdW-DF2; 43, 42, 41 and 53% in RPBE; 4, 5, 35 and 24% in ωB97M-V.", "Energies are electronic ones, extrapolated to no smearing, with no zero-point, thermal or entropy terms and no spin–orbit coupling. They hold for this slab and coverage, and the slab's size wasn't varied for this case.", "These are differences between minima. No barrier was calculated, nor any decomposition of the ligands, and each gas is the one written molecule, though some would condense or form larger ones."], "values": [{"quantity": "energy to take up the last ligand from its acid", "definition": "[the starting surface] + Hdmae → [the surface with 1 dmae on its Zr atom and 1 F fewer] + HF", "eV": {"r²SCAN+rVV10": -1.12, "HSE06-D3(BJ)": -1.07, "rev-vdW-DF2": -0.95, "RPBE": 0.04, "ωB97M-V": -1.16}, "agreement": "The 4 methods with dispersion agree on the sign, and span 0.21 eV, or 19% of r²SCAN+rVV10's value. RPBE, without dispersion, has the opposite sign to r²SCAN+rVV10."}, {"quantity": "energy for the atom to leave with its ligands", "definition": "[the surface with 1 dmae on its Zr atom and 1 F fewer] → [the surface without its Zr atom and 4 F] + ZrF₃(dmae)", "eV": {"r²SCAN+rVV10": 4.28, "HSE06-D3(BJ)": 3.92, "rev-vdW-DF2": 3.31, "RPBE": 0.79, "ωB97M-V": 4.34}, "agreement": "The 4 methods with dispersion agree on the sign, and span 1.03 eV, or 24% of r²SCAN+rVV10's value. RPBE, without dispersion, has the same sign as r²SCAN+rVV10."}, {"quantity": "energy for the atom to leave as its plain halide", "definition": "[the starting surface] → [the surface without its Zr atom and 4 F] + ZrF₄", "eV": {"r²SCAN+rVV10": 3.45, "HSE06-D3(BJ)": 3.1, "rev-vdW-DF2": 2.56, "RPBE": 0.65, "ωB97M-V": 3.49}, "agreement": "The 4 methods with dispersion agree on the sign, and span 0.93 eV, or 27% of r²SCAN+rVV10's value. RPBE, without dispersion, has the same sign as r²SCAN+rVV10."}, {"quantity": "energy of the whole removal from this site", "definition": "[the starting surface] + Hdmae → [the surface without its Zr atom and 4 F] + ZrF₃(dmae) + HF", "eV": {"r²SCAN+rVV10": 3.16, "HSE06-D3(BJ)": 2.85, "rev-vdW-DF2": 2.36, "RPBE": 0.83, "ωB97M-V": 3.18}, "agreement": "The 4 methods with dispersion agree on the sign, and span 0.82 eV, or 26% of r²SCAN+rVV10's value. RPBE, without dispersion, has the same sign as r²SCAN+rVV10."}, {"quantity": "energy of the whole removal from the bulk crystal", "definition": "[one Zr atom's share of the bulk crystal] + Hdmae → ZrF₃(dmae) + HF", "eV": {"r²SCAN+rVV10": 2.3, "HSE06-D3(BJ)": 2.04, "rev-vdW-DF2": 1.69, "RPBE": 0.56, "ωB97M-V": 2.31}, "agreement": "The 4 methods with dispersion agree on the sign, and span 0.62 eV, or 27% of r²SCAN+rVV10's value. RPBE, without dispersion, has the same sign as r²SCAN+rVV10."}], "states": {"about": "All of these are r²SCAN+rVV10's, unless a key names another method. An atom's number is its place in the cell, and a bonded neighbour is any atom within about 1.3 times the sum of the covalent radii. A slab's gap and edges are those of the whole thin slab at its k-points, surface states and underside included, so they aren't the material's own. Where a molecule has no bound empty level, its LUMO is a state of its box. The dipole is the whole cell's, and is positive where its positive end is on top. Numbers differ from state to state. Positions are those of the reacting atom, its ligands and their bonded neighbours, or of the atoms around a vacancy, with the vacuum along +z.", "each": [{"state": "the starting surface", "formula": "Zr₃₂F₁₂₈", "bonded_neighbours_Å": {"Zr25": "F143 1.87, F133 2.02, F110 2.03, F119 2.04, F124 2.05, F116 2.12"}, "bonds_that_tie_it_to_the_surface_Å": {"Zr25": [2.02, 2.03, 2.04, 2.05, 2.12]}, "bader_charges_e": {"Zr25": 2.88}, "gap_eV": {"r²SCAN+rVV10": 5.56, "HSE06-D3(BJ)": 7.06}, "band_edges_from_the_vacuum_eV": {"r²SCAN+rVV10": {"highest_filled": -10.82, "lowest_empty": -5.26}, "HSE06-D3(BJ)": {"highest_filled": -11.98, "lowest_empty": -4.92}}, "dipole_e_Å": 0.01, "positions_Å": "Zr25 15.18 11.83 17.91; F110 17.09 11.22 18.23; F116 15.98 12.85 16.23; F119 13.26 11.81 17.20; F124 15.23 10.32 16.52; F133 14.82 13.74 18.44; F143 14.66 11.03 19.52"}, {"state": "the surface with 1 dmae on its Zr atom and 1 F fewer", "formula": "Zr₃₂C₄H₁₀NOF₁₂₇", "other_starts_relaxed_by_dft_lie_higher_by_eV": [0.15, 0.28, 1.07], "bonded_neighbours_Å": {"Zr25": "O160 1.93, F119 2.07, F110 2.08, F133 2.09, F124 2.11, F116 2.22, N163 2.38"}, "bonds_that_tie_it_to_the_surface_Å": {"Zr25": [2.07, 2.08, 2.09, 2.11, 2.22]}, "ligands'_bonds_to_metal_atoms_Å": ["dmae: O160–Zr25 1.93, N163–Zr25 2.38"], "rise_from_its_starting_place_Å": 0.07, "bader_charges_e": {"Zr25": 2.78, "O160": -1.15, "N163": -1.09, "sum over the ligands": -0.38}, "gap_eV": {"r²SCAN+rVV10": 3.55, "HSE06-D3(BJ)": 4.7}, "band_edges_from_the_vacuum_eV": {"r²SCAN+rVV10": {"highest_filled": -7.54, "lowest_empty": -4.0}, "HSE06-D3(BJ)": {"highest_filled": -8.33, "lowest_empty": -3.64}}, "dipole_e_Å": 1.08, "positions_Å": "Zr25 15.13 11.75 17.97; F110 17.10 11.15 18.16; F116 16.07 12.92 16.33; F119 13.25 11.89 17.10; F124 15.29 10.44 16.32; F133 14.66 13.76 18.33; O160 14.45 10.20 18.90; C161 14.61 9.82 20.25; C162 15.70 10.71 20.83; N163 15.50 12.08 20.30; C164 14.27 12.67 20.88; C165 16.67 12.94 20.63; H166 14.92 8.77 20.30; H167 13.66 9.92 20.77; H168 16.68 10.37 20.51; H169 15.68 10.73 21.93; H170 14.28 12.54 21.97; H171 13.38 12.19 20.47; H172 14.23 13.74 20.65; H173 16.77 13.04 21.71; H174 17.58 12.49 20.23; H175 16.52 13.93 20.20"}, {"state": "Hdmae", "formula": "C₄H₁₁NO", "bonded_neighbours_Å": {"H1": "O2 0.97"}, "bader_charges_e": {"H1": 0.57, "O2": -1.14, "N5": -1.05}}, {"state": "HF", "formula": "HF", "bonded_neighbours_Å": {"H1": "F2 0.92"}, "bader_charges_e": {"H1": 0.72, "F2": -0.72}}, {"state": "the surface without its Zr atom and 4 F", "formula": "Zr₃₁F₁₂₄", "other_starts_relaxed_by_dft_lie_higher_by_eV": [0.0, 0.06, 0.11, 0.2], "bonded_neighbours_Å": {"F121": "Zr27 1.91", "F129": "Zr24 1.89", "F109": "Zr21 1.89", "Zr24": "F139 1.89, F129 1.89, F114 2.02, F115 2.12, F140 2.15, F120 2.17", "Zr21": "F109 1.89, F137 1.89, F138 2.05, F110 2.08, F112 2.13, F124 2.15", "Zr23": "F144 1.86, F111 2.04, F113 2.07, F116 2.07, F132 2.08, F123 2.09", "Zr26": "F89 2.03, F69 2.04, F120 2.05, F91 2.05, F67 2.09, F131 2.10, F128 2.11", "F116": "Zr23 2.07, Zr7 2.21"}, "gap_eV": {"r²SCAN+rVV10": 5.34, "HSE06-D3(BJ)": 6.87}, "dipole_e_Å": -0.05, "positions_Å": "Zr21 18.72 9.60 18.00; Zr23 11.12 11.19 16.97; Zr24 13.94 15.61 17.89; Zr26 16.74 14.57 15.05; F109 17.22 10.01 19.06; F116 12.07 10.85 15.17; F121 15.20 10.43 16.27; F129 13.27 13.93 18.42"}, {"state": "ZrF₃(dmae)", "formula": "ZrC₄H₁₀NOF₃", "bonded_neighbours_Å": {"Zr1": "F2 1.92, F4 1.93, F3 1.93, O5 1.96, N8 2.49"}, "bader_charges_e": {"Zr1": 2.71, "F2": -0.72, "F3": -0.72, "F4": -0.72, "O5": -1.2, "N8": -1.09}, "homo_lumo_gap_eV": {"r²SCAN+rVV10": 5.92, "HSE06-D3(BJ)": 7.07}, "positions_Å": "Zr1 7.71 7.67 9.04; F2 6.74 6.15 8.37; F3 6.39 8.53 10.14; F4 9.18 6.89 10.01; O5 8.24 8.50 7.34; C6 9.13 9.57 7.14; C7 9.88 9.83 8.44; N8 8.93 9.77 9.57; C9 9.65 9.76 10.85; C10 8.01 10.91 9.54; H11 8.58 10.46 6.82; H12 9.85 9.33 6.35; H13 10.42 10.79 8.42; H14 10.62 9.03 8.60; H15 8.92 9.65 11.66; H16 10.33 8.91 10.88; H17 10.21 10.69 11.00; H18 7.33 10.85 10.38; H19 8.56 11.86 9.58; H20 7.41 10.89 8.63"}, {"state": "ZrF₄", "formula": "ZrF₄", "bonded_neighbours_Å": {"Zr1": "F5 1.90, F3 1.90, F2 1.90, F4 1.90"}, "bader_charges_e": {"Zr1": 2.75, "F5": -0.69}}]}, "run_times": ["r²SCAN+rVV10 relaxation in our DFT code, with the learned potential PET-MAD choosing the steps, 15 runs (155 to 175 atoms): 52 to 302 s each on 16 vCPUs (AMD EPYC, Intel Xeon).", "r²SCAN+rVV10 single point in our DFT code, with a search for lower electronic states, 15 runs (155 to 175 atoms): 105 to 356 s each on 16 vCPUs (AMD EPYC, Intel Xeon).", "search for low forms with the learned potential PET-MAD and D3(BJ), 3 runs (155 to 175 atoms): 2,225 to 3,396 s each on 16 vCPUs (Intel Xeon).", "search for low forms with the learned potential PET-MAD and D3(BJ), 3 runs (155 to 160 atoms): 2,904 to 3,748 s each on 32 vCPUs (AMD EPYC).", "rev-vdW-DF2 single point in our DFT code, with a search for lower electronic states, 4 runs (155 to 175 atoms): 51 to 67 s each on 16 vCPUs (AMD EPYC).", "RPBE single point in our DFT code, with a search for lower electronic states, 4 runs (155 to 175 atoms): 42 to 239 s each on 16 vCPUs (AMD EPYC, Intel Xeon).", "HSE06-D3(BJ) single point in our DFT code, with a search for lower electronic states, 2 runs (155 to 160 atoms): 21 to 23 s each on one H200.", "ωB97M-V single point in our DFT code, with a search for lower electronic states (160 atoms): 59 s on one H200.", "HSE06-D3(BJ) single point in our DFT code, with a search for lower electronic states (175 atoms): 723 s on 16 vCPUs (AMD EPYC).", "a run of our DFT code that needed more memory (175 atoms): 1,332 s on 16 vCPUs (Intel Xeon).", "ωB97M-V single point in our DFT code, with a search for lower electronic states, 3 runs (155 to 175 atoms): 62 to 88 s each on one H100.", "search for a molecule's low forms with the learned potential OrbMol-v2, 4 runs (2 to 20 atoms): 13 to 43 s each on 8 vCPUs (AMD EPYC, Intel Xeon).", "r²SCAN+rVV10 relaxation of a molecule in our DFT code, with the learned potential OrbMol-v2 choosing the steps, 4 runs (2 to 20 atoms): 12 to 86 s each on 16 vCPUs (AMD EPYC, Intel Xeon).", "r²SCAN+rVV10 single point of a molecule in our DFT code, with a search for lower electronic states, 3 runs (2 to 17 atoms): 32 to 51 s each on 8 vCPUs (AMD EPYC).", "rev-vdW-DF2 single point of a molecule in our DFT code, with a search for lower electronic states, 3 runs (2 to 17 atoms): 18 to 31 s each on 8 vCPUs (AMD EPYC).", "RPBE single point of a molecule in our DFT code, with a search for lower electronic states, 3 runs (2 to 17 atoms): 9 to 18 s each on 8 vCPUs (AMD EPYC).", "HSE06-D3(BJ) single point of a molecule in our DFT code, with a search for lower electronic states, 2 runs (5 to 17 atoms): 12 to 17 s each on one H200.", "ωB97M-V single point of a molecule in our DFT code, with a search for lower electronic states, 2 runs (5 to 17 atoms): 14 to 19 s each on one H200.", "HSE06-D3(BJ) single point of a molecule in our DFT code, with a search for lower electronic states (2 atoms): 19 s on 8 vCPUs (AMD EPYC).", "ωB97M-V single point of a molecule in our DFT code, with a search for lower electronic states (2 atoms): 66 s on 8 vCPUs (AMD EPYC).", "HSE06-D3(BJ) single point in our DFT code, with a search for lower electronic states (155 atoms): 22 s on one H100.", "r²SCAN+rVV10 single point of a molecule in our DFT code, with a search for lower electronic states (20 atoms): 113 s on 16 vCPUs (Intel Xeon).", "rev-vdW-DF2 single point of a molecule in our DFT code, with a search for lower electronic states (20 atoms): 142 s on 16 vCPUs (Intel Xeon).", "RPBE single point of a molecule in our DFT code, with a search for lower electronic states (20 atoms): 18 s on 16 vCPUs (AMD EPYC).", "HSE06-D3(BJ) single point of a molecule in our DFT code, with a search for lower electronic states (20 atoms): 148 s on 16 vCPUs (Intel Xeon).", "ωB97M-V single point of a molecule in our DFT code, with a search for lower electronic states (20 atoms): 327 s on 16 vCPUs (Intel Xeon).", "r²SCAN+rVV10 single point of the bulk crystal in our DFT code, with a search for lower electronic states (30 atoms): 18 s on 16 vCPUs (AMD EPYC).", "rev-vdW-DF2 single point of the bulk crystal in our DFT code, with a search for lower electronic states (30 atoms): 11 s on 16 vCPUs (AMD EPYC).", "RPBE single point of the bulk crystal in our DFT code, with a search for lower electronic states (30 atoms): 10 s on 16 vCPUs (AMD EPYC).", "HSE06-D3(BJ) single point of the bulk crystal in our DFT code, with a search for lower electronic states (30 atoms): 23 s on one H200.", "ωB97M-V single point of the bulk crystal in our DFT code, with a search for lower electronic states (30 atoms): 36 s on one H200."]}